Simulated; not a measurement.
{"formula": "MgRh3Ga2", "space_group": "P4/mmm", "property": "relaxed structure and formation energy", "method": {"name": "r²SCAN", "program": "dft", "known_error": "On alloys and other crystals with few anions or none in our tests, it missed measured formation enthalpies by 0.05 eV per atom and volumes by 1.5% on average. Its competing phases and elements may have used any of our builds. Put on one zero, their energies agreed within 0.13 meV per atom in nine of ten, but about one magnetic run in fifty ended in another state."}, "notes": ["A learned potential took the relaxation's first steps, and DFT finished it. No distortion of lower symmetry was looked for, except any that an order of spins or orbitals brings, so the crystal may be unstable against one.", "The hull is built from a list of measured and predicted phases of these elements, in the same method. Most of those were relaxed by a learned potential and then loosely by DFT, which in a few left the potential's cell as it was.", "In our tests the cohesive energies of 22 transition metals missed by 0.4 eV per atom on average, and a compound carries its elements' errors in proportion.", "The states at the Fermi level are averaged over about 0.1 eV.", "A label such as Rh1 counts that element's sites, in the structure's order.", "The formation energy is relative to hcp Mg, fcc Rh and α-Ga."], "structure": {"cell": {"a": 3.025, "c": 9.097}, "sites": [["Mg", "1a", 0, 0, 0], ["Rh", "1d", 0.5, 0.5, 0.5], ["Rh", "2h", 0.5, 0.5, 0.1803], ["Ga", "2g", 0, 0, 0.3322]], "relaxed_in": "r²SCAN", "before_relaxation": {"source": "a calculated one from the Open Quantum Materials Database", "space_group": "P4/mmm", "cell": {"a": 3.055, "c": 9.195}, "sites": [["Mg", "1a", 0, 0, 0], ["Rh", "1d", 0.5, 0.5, 0.5], ["Rh", "2h", 0.5, 0.5, 0.1796], ["Ga", "2g", 0, 0, 0.3321]]}}, "values": {"formation_energy_eV_per_atom": -0.741, "energy_above_hull_meV_per_atom": 37, "cohesive_energy_eV_per_atom": 4.69, "band_gap_eV": 0.0, "states_at_fermi_level_per_eV_per_atom": 0.21, "unenhanced_sommerfeld_coefficient_mJ_per_K2_per_mol_of_atoms": 0.49, "density_g_per_cm3": 9.43, "volume_Å3_per_atom": 13.87, "magnetic_order": "none", "dimensions_of_bonding": 3, "is_polar": false, "nearest_neighbours_Å": {"Rh–Ga": 2.55, "Mg–Rh": 2.7}, "neighbours": {"Mg": "8 Rh at 2.70 Å, 2 Ga at 3.02 Å and 4 Mg at 3.02 Å", "Rh1": "8 Ga at 2.63 Å and 6 Rh (2 at 2.91 and 4 at 3.02 Å)", "Rh2": "4 Ga at 2.55 Å, 4 Mg at 2.70 Å and 5 Rh (1 at 2.91 and 4 at 3.02 Å)", "Ga": "8 Rh (4 at 2.55 and 4 at 2.63 Å), 1 Mg at 3.02 Å and 5 Ga (4 at 3.02 and 1 at 3.05 Å)"}, "lowest_mixture_of_other_formulas": [{"formula": "MgRh4Ga3", "space_group": "R-3m", "share_of_atoms": 0.667, "formation_energy_eV_per_atom": -0.78, "structure_is_by_analogy": true}, {"formula": "MgRh2Ga", "space_group": "Fm-3m", "share_of_atoms": 0.333, "formation_energy_eV_per_atom": -0.731, "structure_is_from": "the Materials Project"}], "energy_above_that_mixture_meV_per_atom": 23}, "notes_on_the_results": {"notes": ["The crystal lies 37 meV per atom above another structure of this formula, one built by analogy with a form of TmRh₃Ga₂, in space group P-3m1. That structure has a formation energy of −0.778 eV per atom and 13.7 Å³ per atom, and is listed with 6 atoms in its primitive cell. On its own mesh of k-points, that structure's gap is zero in r²SCAN.", "The relaxed crystal is itself among the listed phases, one from OQMD.", "No lower state came from starting with parallel spins."]}, "run_times": {"relaxation_and_ground_state": ["The learned potential PET-MAD, first guess at the structure, which DFT may not use (6 atoms): 11 s on 4 vCPUs (AMD EPYC).", "r²SCAN single point, 5 runs (6 atoms): from 6 s (384 k-points, light settings) to 10 s (384 k-points, spin-polarised, light settings) on 4 vCPUs, summing to 42 s.", "r²SCAN relaxation (6 atoms, 432 k-points, 5 steps): 10 s on 4 vCPUs (AMD EPYC).", "r²SCAN relaxation (6 atoms, 1,024 k-points, 4 steps): 8 s on 16 vCPUs (AMD EPYC).", "r²SCAN single point with band energies (6 atoms, 486 k-points, bands at 234 k-points): 15 s on 4 vCPUs (Intel Xeon).", "Together these used 7.3 vCPU-minutes."]}}